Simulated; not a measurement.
{"formula": "Na3Zn4F12", "space_group": "Im-3", "property": "plasma frequency and Fermi velocity", "method": {"name": "r²SCAN", "program": "The DFT code and BoltzTraP2 26.3.1", "known_error": "In our tests on 28 metals, its plasma frequencies missed the measured ones by 13% in the median and were mostly too high, most of all in the magnets Fe and FeSn, at 1.7 and 2.6 times the measured."}, "notes": ["BoltzTraP2 interpolated the bands from 347 irreducible k-points. The sums over the Fermi surface are at 300 K, without spin–orbit coupling. The plasma frequency is Drude's, unscreened. All electrons are taken to have one mean free path λ, which isn't calculated. Correlations that make electrons heavier are left out.", "These are the figures of the magnetic order that is given, and can change much with that order.", "The remaining notes are on the crystal's structure and ground state.", "Without a U, r²SCAN can turn an insulating oxide or halide with moments into a metal.", "r²SCAN can give a metal moments that are too large, or that the real one lacks, and can choose the wrong order."], "caution": "The crystal's structure or ground state is in some doubt; see the notes after the results.", "structure": {"cell": {"a": 7.739}, "sites": [["Na", "6b", 0, 0.5, 0.5], ["Zn", "8c", 0.25, 0.25, 0.25], ["F", "24g", 0, 0.2139, 0.2962]], "relaxed_in": "r²SCAN", "starting_structure": "a calculated one from the Alexandria database"}, "values": {"plasma_frequency_eV": 1.74, "rms_fermi_velocity_1e5_m_per_s": 2.34, "resistivity_times_mean_free_path_1e-16_ohm_m2": 41.0, "spin_polarisation_of_current_percent": -87}, "ground_state": {"method": "r²SCAN", "program": "dft", "energy_above_hull_meV_per_atom": 1, "magnetic_order": "ferromagnetic", "kind_of_order_is_decided_in_this_method": false}, "notes_on_the_results": {"notes": ["The mean plasma frequency is 0.44 eV for the majority spin and 1.68 eV for the minority spin, which add in squares. In these sums the two spins have 0.08 and 0.18 states per eV and atom, with root-mean-square velocities of 1.06 and 2.73 × 10⁵ m/s. With one relaxation time, the current's spin polarisation is 87%, in favour of the minority spin.", "The remaining notes are on the crystal's structure and ground state.", "The magnetic order is undecided, since the lowest states are too close to rank with confidence."]}, "run_times": {"this_property": ["r²SCAN single point with band energies, 7 runs (19 atoms, 8×8×8 k-mesh, spin-polarised): from 14 s (bands at 24 k-points) to 71 s (bands at 320 k-points) on 16 vCPUs (Intel Xeon), summing to 4.7 min.", "BoltzTraP2, band interpolation and Boltzmann transport, 4 runs (19 atoms, 7 bands): from 3 s (24 irreducible k-points) to 5 s (347 irreducible k-points) on 4 vCPUs (AMD EPYC), summing to 16 s.", "Together these used 77 vCPU-minutes."]}}